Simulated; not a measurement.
{"formula": "YAuSnS3", "space_group": "Pnma", "property": "Mössbauer parameters", "of": {"nucleus": "197Au"}, "method": {"name": "r²SCAN", "program": "dft", "known_error": "Those of linear gold(I) were 11 to 38% too small, and those of square-planar gold(III) up to 1.9 mm/s off, most of all where the measured one is near zero."}, "notes": ["Spin–orbit coupling is left out, which can move the gradients at and beside Au and Sn. In our tests it moved some heavy elements' by next to nothing, and Bi's in Bi₂Se₃ by over half."], "structure": {"cell": {"a": 10.251, "b": 4.042, "c": 14.18}, "sites": [["Y", "4c", 0.0151, 0.25, 0.2386], ["Au", "4c", 0.2412, 0.25, 0.5972], ["Sn", "4c", 0.267, 0.25, 0.9412], ["S", "4c", 0.0175, 0.25, 0.6276], ["S", "4c", 0.2581, 0.25, 0.3159], ["S", "4c", 0.4672, 0.25, 0.6115]], "relaxed_in": "r²SCAN", "starting_structure": "a calculated one from the Open Quantum Materials Database"}, "values": {"sites": {"Au": {"isomer_shift_mm_per_s": null, "quadrupole_splitting_mm_per_s": -4.66, "Vzz_1e21_V_per_m2": -43.9, "asymmetry": 0.08, "Vzz_axis": "along a (towards a neighbouring S)"}}}, "ground_state": {"method": "r²SCAN", "program": "dft", "energy_above_hull_meV_per_atom": 46, "magnetic_order": "none"}, "notes_on_the_results": {"notes": ["The parameters are for atoms at rest. Velocities are for the γ ray of 77.3 keV. The splitting has the sign of eQVzz, for the ground level's tabulated quadrupole moment Q of +547 mb (Stone, IAEA, INDC(NDS)-0833, 2021).", "At Au the isomer shift comes out as +2.16 mm/s.", "By Löwdin's projections in the DFT code, Au's d orbitals hold 9.62 electrons, and dxy + dx²−y² − (dxz + dyz)/2 − dz² is +0.21, with z along the axis of Vzz. These counts move charge from anions to cations, so they compare only between sites with like neighbours, and to about 0.03 electron. A positive imbalance makes Vzz more positive, but uneven p orbitals, which aren't counted, often outweigh it.", "The isomer shift is against a source in Pt, from the density at the nucleus by a straight line that is fitted to the measured shifts of 12 sites. It misses those by nearly a fifth of their range, so the shift isn't given as a value.", "The remaining notes are on the crystal's structure and ground state.", "At its size, the gap in r²SCAN is typically 20 to 40% too narrow, by our tests, and can be under half the real one."]}, "run_times": {"this_property": ["r²SCAN single point with electric field gradients (24 atoms, 72 k-points): 58 s on 4 vCPUs (Intel Xeon).", "r²SCAN single point (24 atoms, 72 k-points): 11 s on 16 vCPUs (AMD EPYC).", "Together these used 6.8 vCPU-minutes."]}}